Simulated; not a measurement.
{"formula": "TiPtSn", "space_group": "F-43m", "property": "formation and cohesive energy", "units": {"formation energy": "eV per atom", "cohesive energy": "eV per atom"}, "notes": ["The measured volume is a single paper's, mostly at room temperature, and other papers' can differ from it by 1 or 2%.", "These energies are for 0 K, without zero-point motion, and without spin–orbit coupling unless their method names it.", "The starting structure is a measured one from the Crystallography Open Database, with 3 atoms in the primitive cell.", "A method without structure_from relaxed the crystal itself. Its time sums all of its runs on this crystal, with any search of magnetic orders. A method with structure_from starts from that ground state, whose runs its time leaves out, and so does one with relaxed_again_from, which then relaxes the crystal by its own method. Runs on elements and free atoms, which many crystals share, are mostly left out too. Machines differ, so like runs' times can differ severalfold. K-points are counted before symmetry."], "calculated": {"learned potentials": [{"method": "MACE-MPA-0 (a learned potential that was trained on PBE), at its own relaxed structure and not DFT's", "program": "UPET 0.3.1; MACE 0.3.16; ASE 3.30", "values": {"formation energy": -0.841}, "vCPU_hours": 0.8, "longest_run": "The learned potentials MACE-MPA-0, PET-MAD, PET-OMat and PET-OMATPES, relaxation in each (4 atoms): 49 s on 4 vCPUs (AMD EPYC)", "time_is_shared_with": ["PET-MAD", "PET-OMATPES", "PET-OMat"]}, {"method": "PET-MAD (a learned potential that was trained on r²SCAN), at its own relaxed structure and not DFT's", "program": "UPET 0.3.1; MACE 0.3.16; ASE 3.30", "values": {"formation energy": -0.93}, "vCPU_hours": 0.8, "longest_run": "The learned potentials MACE-MPA-0, PET-MAD, PET-OMat and PET-OMATPES, relaxation in each (4 atoms): 49 s on 4 vCPUs (AMD EPYC)", "time_is_shared_with": ["PET-OMATPES", "PET-OMat", "MACE-MPA-0"]}, {"method": "PET-OMat (a learned potential that was trained on PBE), at its own relaxed structure and not DFT's", "program": "UPET 0.3.1; MACE 0.3.16; ASE 3.30", "values": {"formation energy": -0.843}, "vCPU_hours": 0.8, "longest_run": "The learned potentials MACE-MPA-0, PET-MAD, PET-OMat and PET-OMATPES, relaxation in each (4 atoms): 49 s on 4 vCPUs (AMD EPYC)", "time_is_shared_with": ["PET-MAD", "PET-OMATPES", "MACE-MPA-0"]}, {"method": "PET-OMATPES (a learned potential that was trained on r²SCAN), at its own relaxed structure and not DFT's", "program": "UPET 0.3.1; MACE 0.3.16; ASE 3.30", "values": {"formation energy": -0.939}, "vCPU_hours": 0.8, "longest_run": "The learned potentials MACE-MPA-0, PET-MAD, PET-OMat and PET-OMATPES, relaxation in each (4 atoms): 49 s on 4 vCPUs (AMD EPYC)", "time_is_shared_with": ["PET-MAD", "PET-OMat", "MACE-MPA-0"]}], "the local density approximation": [{"method": "LDA", "program": "our DFT code", "notes": ["Its PAW files were made for PBE, and in tests two programs' LDA formation energies typically differed by 0.01 eV per atom, and by 0.02 in oxides."], "values": {"formation energy": -0.861}, "volume_above_measured_percent": -2.6, "vCPU_hours": 0.036, "longest_run": "Our DFT code, LDA single point with band energies (3 atoms, 7×7×7 k-mesh, bands at 84 k-points): 7 s on 4 vCPUs (Intel Xeon)"}], "GGAs": [{"method": "AM05", "program": "VASP 6.6.1", "values": {"formation energy": -0.829}, "volume_above_measured_percent": -0.6}, {"method": "BLYP", "program": "our DFT code", "values": {"formation energy": -0.807}, "volume_above_measured_percent": 8.1, "vCPU_hours": 0.042, "longest_run": "Our DFT code, BLYP single point with band energies (3 atoms, 7×7×7 k-mesh, bands at 73 k-points): 7 s on 4 vCPUs (Intel Xeon)"}, {"method": "PBE", "program": "VASP 6.6.1", "values": {"formation energy": -0.822}, "volume_above_measured_percent": 3.4}, {"method": "PBE", "program": "our DFT code", "values": {"formation energy": -0.822}, "volume_above_measured_percent": 3.4, "vCPU_hours": 0.048, "longest_run": "Our DFT code, PBE relaxation (3 atoms, 7×7×7 k-mesh, 4 steps): 12 s on 4 vCPUs (Intel Xeon)"}, {"method": "PBEsol", "program": "our DFT code", "values": {"formation energy": -0.845}, "volume_above_measured_percent": -0.2, "vCPU_hours": 0.043, "longest_run": "Our DFT code, PBEsol relaxation (3 atoms, 7×7×7 k-mesh, 4 steps): 7 s on 4 vCPUs (Intel Xeon)"}, {"method": "PBEsol", "program": "VASP 6.6.1", "values": {"formation energy": -0.846}, "volume_above_measured_percent": -0.3}, {"method": "revPBE", "program": "our DFT code", "values": {"formation energy": -0.81}, "volume_above_measured_percent": 5.0, "vCPU_hours": 0.044, "longest_run": "Our DFT code, revPBE single point with band energies (3 atoms, 7×7×7 k-mesh, bands at 73 k-points): 9 s on 4 vCPUs (Intel Xeon)"}, {"method": "RPBE", "program": "our DFT code", "values": {"formation energy": -0.805}, "volume_above_measured_percent": 5.6, "vCPU_hours": 0.043, "longest_run": "Our DFT code, RPBE single point (3 atoms, 6×6×6 k-mesh, spin-polarised): 7 s on 4 vCPUs (Intel Xeon)"}], "GGAs with dispersion forces": [{"method": "BEEF-vdW", "program": "VASP 6.6.1", "values": {"formation energy": -0.733}, "volume_above_measured_percent": 4.7, "notes_on_the_results": {"notes": ["Its formation energy is from hcp Ti (space group P6_3/mmc), fcc Pt (space group Fm-3m, ferromagnetic in BEEF-vdW, unlike the real metal) and grey Sn (space group Fd-3m)."]}}, {"method": "optB86b-vdW", "program": "VASP 6.6.1", "values": {"formation energy": -0.818}, "volume_above_measured_percent": 1.4}, {"method": "optB88-vdW", "program": "VASP 6.6.1", "values": {"formation energy": -0.829}, "volume_above_measured_percent": 3.0}, {"method": "PBE+D3", "program": "our DFT code", "values": {"formation energy": -0.793}, "volume_above_measured_percent": 0.1, "vCPU_hours": 0.043, "longest_run": "Our DFT code, PBE+D3 single point with band energies (3 atoms, 7×7×7 k-mesh, bands at 73 k-points): 9 s on 4 vCPUs (Intel Xeon)"}, {"method": "rev-vdW-DF2", "program": "VASP 6.6.1", "values": {"formation energy": -0.82}, "volume_above_measured_percent": 1.7}, {"method": "revPBE+D3", "program": "our DFT code", "values": {"formation energy": -0.754}, "volume_above_measured_percent": -1.4, "vCPU_hours": 0.048, "longest_run": "Our DFT code, revPBE+D3 relaxation (3 atoms, 7×7×7 k-mesh, 4 steps): 7 s on 4 vCPUs (Intel Xeon)"}, {"method": "rVV10", "program": "VASP 6.6.1", "values": {"formation energy": -0.746}, "volume_above_measured_percent": 5.9}, {"method": "vdW-DF-cx", "program": "VASP 6.6.1", "values": {"formation energy": -0.818}, "volume_above_measured_percent": 0.1}, {"method": "vdW-DF2", "program": "VASP 6.6.1", "values": {"formation energy": -0.702}, "volume_above_measured_percent": 11.6}, {"method": "vdW-DF3-opt2", "program": "VASP 6.6.1", "values": {"formation energy": -0.817}, "volume_above_measured_percent": 1.4}, {"method": "BEEF-vdW, with its ensemble's spread", "program": "VASP 6.6.1", "relaxed_again_from": "r²SCAN", "uncertainty_of_the_calculation": {"formation energy": 0.19}, "values": {"formation energy": -0.733}}], "meta-GGAs": [{"method": "LAK", "program": "VASP 6.6.1", "values": {"formation energy": -0.841}, "volume_above_measured_percent": 4.7, "notes_on_the_results": {"notes": ["Its formation energy is from ω-Ti (space group P6/mmm, ferrimagnetic in LAK, unlike the real metal; LAK puts this form 16 meV per atom lower than hcp Ti), fcc Pt (space group Fm-3m, ferromagnetic in LAK, unlike the real metal) and grey Sn (space group Fd-3m)."]}}, {"method": "MS2", "program": "VASP 6.6.1", "values": {"formation energy": -0.886}, "volume_above_measured_percent": 0.0}, {"method": "OFR2", "program": "VASP 6.6.1", "notes": ["In our tests this functional took one or more elements, which it isn't run on, to energies that seem too low by over 0.1 eV per atom. A compound could do the same."], "values": {"formation energy": -0.9}, "volume_above_measured_percent": 0.0}, {"method": "r²SCAN", "program": "our DFT code", "values": {"formation energy": -0.935, "cohesive energy": 5.48}, "volume_above_measured_percent": 1.4, "vCPU_hours": 0.033, "longest_run": "Our DFT code, r²SCAN single point (3 atoms, 6×6×6 k-mesh, spin-polarised): 9 s on 4 vCPUs (Intel Xeon Platinum 8259CL)"}, {"method": "r²SCAN", "program": "VASP 6.6.1", "values": {"formation energy": -0.935, "cohesive energy": 5.45}, "volume_above_measured_percent": 1.5}, {"method": "r²SCAN", "program": "ABINIT 10.8.3", "values": {"formation energy": -0.946}, "volume_above_measured_percent": 1.7}, {"method": "r²SCAN+D3", "program": "our DFT code", "values": {"formation energy": -0.93}, "volume_above_measured_percent": 0.0, "vCPU_hours": 0.044, "longest_run": "Our DFT code, r²SCAN+D3 relaxation (3 atoms, 7×7×7 k-mesh, 5 steps): 14 s on 4 vCPUs (Intel Xeon)"}, {"method": "r²SCAN+D4", "program": "our DFT code", "values": {"formation energy": -0.937}, "volume_above_measured_percent": 0.7, "vCPU_hours": 0.031, "longest_run": "Our DFT code, r²SCAN+D4 single point with band energies (3 atoms, 6×6×6 k-mesh, bands at 46 k-points): 7 s on 4 vCPUs (Intel Xeon)"}, {"method": "r²SCAN+rVV10", "program": "our DFT code", "values": {"formation energy": -0.933, "cohesive energy": 5.77}, "volume_above_measured_percent": 0.4, "vCPU_hours": 0.054, "longest_run": "Our DFT code, r²SCAN+rVV10 single point (3 atoms, 6×6×6 k-mesh, spin-polarised): 17 s on 4 vCPUs (Intel Xeon)", "notes_on_the_results": {"notes": ["Its formation energy is from ω-Ti (space group P6/mmm, lower in r²SCAN+rVV10 than its usual form), fcc Pt (space group Fm-3m) and grey Sn (space group Fd-3m)."]}}, {"method": "SCAN", "program": "VASP 6.6.1", "values": {"formation energy": -1.111}, "volume_above_measured_percent": -0.6, "notes_on_the_results": {"notes": ["Its formation energy is from ω-Ti (space group P6/mmm, ferrimagnetic in SCAN, unlike the real metal; SCAN puts this form 27 meV per atom lower than hcp Ti), fcc Pt (space group Fm-3m, ferromagnetic in SCAN, unlike the real metal) and grey Sn (space group Fd-3m)."]}}, {"method": "r²SCAN+rVV10, corrected for spin–orbit coupling", "program": "our DFT code", "structure_from": "r²SCAN+rVV10", "spin_orbit_shift_from": {"formation energy": "r²SCAN+rVV10+SOC in our DFT code", "cohesive energy": "r²SCAN+rVV10+SOC in our DFT code"}, "values": {"formation energy": -0.929}, "vCPU_hours": 0.021, "longest_run": "Our DFT code, r²SCAN+rVV10+SOC single point with band energies (3 atoms, 5×5×5 k-mesh, with a search for the band edges over many further k-points): 11 s on 4 vCPUs (Intel Xeon)", "notes_on_the_results": {"notes": ["Its formation energy is from ω-Ti (space group P6/mmm, lower in r²SCAN+rVV10 than its usual form), fcc Pt (space group Fm-3m) and grey Sn (space group Fd-3m)."]}}, {"method": "r²SCAN, corrected for spin–orbit coupling", "program": "our DFT code", "structure_from": "r²SCAN", "spin_orbit_shift_from": {"formation energy": "r²SCAN+SOC in our DFT code", "cohesive energy": "r²SCAN+SOC in our DFT code"}, "values": {"formation energy": -0.931}, "vCPU_hours": 0.016, "longest_run": "Our DFT code, r²SCAN+SOC single point with band energies (3 atoms, 5×5×5 k-mesh, with a search for the band edges over many further k-points): 10 s on 4 vCPUs (Intel Xeon Platinum 8488C)"}], "hybrid functionals": [{"method": "HSE06", "program": "our DFT code", "values": {"formation energy": -0.972}, "volume_above_measured_percent": 0.3, "vCPU_hours": 0.28, "longest_run": "Our DFT code, HSE06 single point with band energies (3 atoms, 6×6×6 k-mesh, bands at 2 k-points): 36 s on 16 vCPUs (Intel Xeon)", "notes_on_the_results": {"notes": ["Its formation energy is from ω-Ti (space group P6/mmm, ferrimagnetic in the lowest state that our search found in HSE06, unlike the real metal; HSE06 puts this form 38 meV per atom lower than hcp Ti), fcc Pt (space group Fm-3m, ferromagnetic in the lowest state that our search found in HSE06, unlike the real metal; the moments lower it by about 40 meV per atom) and grey Sn (space group Fd-3m)."]}}, {"method": "HSE06", "program": "VASP 6.6.1", "values": {"formation energy": -0.972}, "volume_above_measured_percent": 0.3, "notes_on_the_results": {"notes": ["Its formation energy is from ω-Ti (space group P6/mmm, antiferromagnetic in the lowest state that our search found in HSE06, unlike the real metal; HSE06 puts this form 54 meV per atom lower than hcp Ti), fcc Pt (space group Fm-3m, ferromagnetic in the lowest state that our search found in HSE06, unlike the real metal; the moments lower it by about 40 meV per atom) and grey Sn (space group Fd-3m)."]}}, {"method": "HSE06+D3", "program": "our DFT code", "values": {"formation energy": -0.97}, "volume_above_measured_percent": -3.7, "vCPU_hours": 0.18, "longest_run": "Our DFT code, HSE06 single point with band energies (3 atoms, 7×7×7 k-mesh, bands at 2 k-points): 19 s on 16 vCPUs (AMD EPYC)", "notes_on_the_results": {"notes": ["Its formation energy is from ω-Ti (space group P6/mmm, ferrimagnetic in the lowest state that our search found in HSE06+D3, unlike the real metal; HSE06+D3 puts this form 37 meV per atom lower than hcp Ti), fcc Pt (space group Fm-3m, ferromagnetic in the lowest state that our search found in HSE06+D3, unlike the real metal; the moments lower it by about 40 meV per atom) and grey Sn (space group Fd-3m)."]}}, {"method": "HSEsol", "program": "our DFT code", "values": {"formation energy": -0.998}, "volume_above_measured_percent": -1.9, "vCPU_hours": 0.24, "longest_run": "Our DFT code, HSEsol relaxation (3 atoms, 5×5×5 k-mesh, 5 steps): 29 s on 16 vCPUs (Intel Xeon)", "notes_on_the_results": {"notes": ["Its formation energy is from ω-Ti (space group P6/mmm, ferrimagnetic in the lowest state that our search found in HSEsol, unlike the real metal; HSEsol puts this form 27 meV per atom lower than hcp Ti), fcc Pt (space group Fm-3m, ferromagnetic in the lowest state that our search found in HSEsol, unlike the real metal) and grey Sn (space group Fd-3m)."]}}, {"method": "PBE0", "program": "our DFT code", "values": {"formation energy": -0.988}, "volume_above_measured_percent": 0.3, "vCPU_hours": 0.19, "longest_run": "Our DFT code, PBE0 relaxation (3 atoms, 5×5×5 k-mesh, 4 steps): 13 s on 16 vCPUs (Intel Xeon)", "notes_on_the_results": {"notes": ["Its formation energy is from ω-Ti (space group P6/mmm, ferrimagnetic in the lowest state that our search found in PBE0, unlike the real metal; PBE0 puts this form 38 meV per atom lower than hcp Ti), fcc Pt (space group Fm-3m, ferromagnetic in the lowest state that our search found in PBE0, unlike the real metal) and grey Sn (space group Fd-3m)."]}}, {"method": "r²SCAN0", "program": "our DFT code", "values": {"formation energy": -1.061}, "volume_above_measured_percent": -0.7, "vCPU_hours": 0.16, "longest_run": "Our DFT code, r²SCAN0 single point with band energies (3 atoms, 6×6×6 k-mesh, bands at 1 k-point): 13 s on 16 vCPUs (Intel Xeon)", "notes_on_the_results": {"notes": ["Its formation energy is from ω-Ti (space group P6/mmm, ferrimagnetic in the lowest state that our search found in r²SCAN0, unlike the real metal; r²SCAN0 puts this form 99 meV per atom lower than hcp Ti), fcc Pt (space group Fm-3m, ferromagnetic in the lowest state that our search found in r²SCAN0, unlike the real metal) and grey Sn (space group Fd-3m)."]}}, {"method": "HSE06, corrected for spin–orbit coupling", "program": "our DFT code", "structure_from": "HSE06", "spin_orbit_shift_from": {"formation energy": "r²SCAN+SOC in our DFT code"}, "values": {"formation energy": -0.968}, "vCPU_hours": 0.12, "longest_run": "Our DFT code, HSE06+SOC single point with band energies (3 atoms, 4×4×4 k-mesh, bands at 1 k-point): 23 s on 16 vCPUs (Intel Xeon)", "notes_on_the_results": {"notes": ["Its formation energy is from ω-Ti (space group P6/mmm, ferrimagnetic in the lowest state that our search found in HSE06, unlike the real metal; HSE06 puts this form 38 meV per atom lower than hcp Ti), fcc Pt (space group Fm-3m, ferromagnetic in the lowest state that our search found in HSE06, unlike the real metal; the moments lower it by about 40 meV per atom) and grey Sn (space group Fd-3m)."]}}], "the RPA": [{"method": "RPA", "program": "VASP 6.6.1", "structure_from": "r²SCAN", "qualified_as": {"formation energy": "from hcp Ti and white Sn"}, "uncertainty_of_the_calculation": {"formation energy": 0.03, "cohesive energy": 0.23}, "notes": ["The RPA's orbitals, r²SCAN's and not PBEsol's, were chosen here partly because they matched measured energies and volumes slightly better, in tests that may have included this crystal."], "values": {"formation energy": -0.91, "cohesive energy": 5.39}}], "quantum Monte Carlo and coupled clusters": [{"method": "diffusion Monte Carlo", "program": "QMCPACK 4.4.0; Quantum ESPRESSO 7.5", "structure_from": "r²SCAN", "uncertainty_of_the_calculation": {"cohesive energy": 0.09}, "notes": ["In our tests, compounds of Ti were bound too weakly, by up to 0.8 eV for each such atom, so the cohesive energy of TiPtSn may be up to 0.27 eV per atom too low, beyond its error.", "In our tests, compounds of Nb, Mo, Rh, Pd, W and Pt were bound too weakly, by up to 1.5 eV for each such atom, so the cohesive energy of TiPtSn may be up to 0.50 eV per atom too low, beyond its error.", "In our tests, compounds of Ga, Ge, In, Sn, Pb and Bi, whose pseudopotentials have the outer d shell in the core, were bound from 0.5 eV too strongly to 1.2 too weakly for each such atom, so the cohesive energy of TiPtSn may be off by up to 0.40 eV per atom, beyond its error.", "Spin–orbit coupling, which is left out, lowers the free atoms by about 0.29 eV per atom, by measured or calculated levels, so the cohesive energy of TiPtSn is too high by up to about that much, here and in a functional alike."], "values": {"cohesive energy": 5.27}}]}, "without_a_value": [{"methods": ["revTPSS in VASP"], "why": "Our set-up doesn't run it."}, {"methods": ["r²SCAN-L in VASP"], "why": "Our set-up doesn't run it."}, {"methods": ["AFQMC on cohesion, on r²SCAN in our DFT code"], "why": "Our set-up doesn't run it: It takes no intermetallic compound of Ti, V, Zr or Nb with a metal of groups 8 to 10, since its walk, which has no constraint, lost its mean phase in all nine half-Heusler compounds of those that we tried."}], "notes_on_the_results": {"notes_on_several_methods": [{"methods": ["r²SCAN", "r²SCAN, corrected for spin–orbit coupling"], "note": "Its formation energy is from ω-Ti (space group P6/mmm, lower in r²SCAN than its usual form), fcc Pt (space group Fm-3m) and grey Sn (space group Fd-3m)."}]}}